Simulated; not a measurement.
{"formula": "Cs4Y3PaS8", "space_group": "R-3m", "property": "band gap", "method": {"name": "HSE06, without phonons or spin–orbit coupling", "program": "dft", "known_error": "In our tests HSE06 left no gap in two magnets that are measured to have one of about 1 eV or more."}, "notes": ["The calculation keeps the crystal's symmetry, so it could miss a gap that needs orbitals or charges to order, or atoms to pair.", "The remaining notes are on the crystal's structure and ground state.", "Few compounds of Pa have been made, so a missing competing phase is likelier than usual.", "A partly filled 5f shell has several states in r²SCAN, and a calculation can end in one that is up to 0.1 eV per atom above the lowest, with another gap and another ranking of the magnetic orders.", "r²SCAN+rVV10 can give a metal moments that are too large, or that the real one lacks, and can choose the wrong order."], "caution": "The crystal's structure or ground state is in some doubt; see the notes after the results.", "values": {"band_gap_eV": 0.0}, "structure": {"cell": {"a": 8.129, "c": 24.11}, "sites": [["Cs", "3a", 0, 0, 0], ["Cs", "9e", 0.5, 0, 0], ["Y", "9d", 0.5, 0, 0.5], ["Pa", "3b", 0, 0, 0.5], ["S", "6c", 0, 0, 0.2276], ["S", "18h", 0.1664, 0.8336, 0.5615]], "relaxed_in": "r²SCAN+rVV10", "starting_structure": "a calculated one from the Alexandria database"}, "ground_state": {"method": "r²SCAN+rVV10", "program": "dft", "energy_above_hull_meV_per_atom": 19, "band_gap_eV": 0.0, "band_gap_with_spin_orbit_eV": 0.0, "magnetic_order": "antiferromagnetic", "kind_of_order_is_decided_in_this_method": false}, "notes_on_the_results": {"notes": ["The remaining notes are on the crystal's structure and ground state.", "The ground state's moments on protactinium are the spins alone, without the orbital moments that spin–orbit coupling brings. The real moments on protactinium, and their order, may be quite different, or they may vanish.", "The magnetic order is undecided, since the lowest states are too close to rank with confidence.", "The ground state's Fermi level lies about 0.4 eV above a gap of about 0.3 eV, with 2 electrons between them for every 32 atoms. r²SCAN puts the filled 5f levels of protactinium too high and the empty ones too low, which can close a gap."]}, "run_times": {"this_property": ["HSE06 single point with band energies, 2 runs (32 atoms, 25 k-points, bands at 5 k-points, spin-polarised): 14 to 25 min each on 32 vCPUs (Intel Xeon).", "PBEsol+U single point, 3 runs (32 atoms, 4 k-points, spin-polarised): 31 s to 7.7 min each on 4 vCPUs, summing to 9.2 min.", "PBEsol+U search for the lowest filling of the orbitals (32 atoms, 4 k-points, spin-polarised, light settings): 2.7 min on 4 vCPUs (Intel Xeon).", "Together these used 22 vCPU-hours."]}}